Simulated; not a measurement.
{"material": "amorphous SiO₂/largely crystalline HfO₂ with an oxide layer of 50% Ge and 50% Rb, at 3.6×10¹⁴ cations/cm²", "family": "thinner and thicker dipole layers between amorphous silica and largely crystalline hafnia", "design": {"dopant": "Rb", "codopant": "Ge", "share": 50, "cations": 4}, "added_cations_1e14_per_cm2": {"Ge": 1.81, "Rb": 1.81}, "method": "Learned potentials made this structure. NEP89 quenched the two films, and PET-MAD relaxed them, and then, with every mass set to 25 u, melted the middle of the stack at 5000 K, held it at 3200 K for 4.5 ps, cooled it to 1400 K in 9 ps and then to 100 K, and relaxed it. r²SCAN at 500 eV (PAW, Γ point, dipole correction) then relaxed it for up to 12 steps, towards 0.12 eV/Å. Atoms tagged 0 stayed where the potentials put them, and those tagged 2 moved as one body. The undoped stacks' and crystalline oxides' values were calculated beforehand in the DFT code, with the same PAW files. A threshold shift is the vacuum step of a blank, which is the same stack with a layer of HfO₂, less this stack's. The blank's layer has as many cations as this one. What HSE06 adds to the blank is taken from a blank with eight. No cell was tested for whether bonds still join the silica to the hafnia.", "check_against_measurements": "At this dose the method failed its check. With La, Al and Y, mean shifts from the blank were 0.165 V off, where predicting no shift gives 0.166, though the three came out in the measured order. From the stack with no layer, which wasn't the check's zero, they were 0.05 V off. The measured values were interpolated or scaled from other doses, and the other elements and quantities are unchecked at this one. No measured shift was compared for Ge. No measured shift was compared for Rb.", "limits": "There is no silicon channel, gate metal or fixed charge, and the layer was put at the interface by hand. The potentials have no explicit long-range electrostatics. PET-MAD's energies favour large dipoles more than r²SCAN's do, so it probably exaggerates differences between layers. The slab's free faces can set its gap. The melt's height is fixed by an assumed volume for each oxide, which the added thickness mostly repeats.", "note": "This is one small glass. Its step scatters from glass to glass by 0.6 to 1.2 V, depending on the layer, so only the mean of many is a prediction. A state's shares are as the DFT code divides it among the atoms, and another division would give other shares.", "zero_of_the_shifts": "The blank only adds HfO₂ to HfO₂, which should shift nothing, yet its vacuum step lies 0.21 ± 0.05 V from that of the stack with no layer, for an unknown cause. So the zero of these shifts is unsure by about that much, and those from the blank were mostly more negative than the measured ones.", "threshold_shift_of_all_cells_V": {"mean": -0.811, "standard_error": 0.086, "cells": 125, "mean_from_the_stack_with_no_layer": -0.596}, "r2SCAN": {"vacuum_step_hafnia_less_silica_eV": -0.563, "slab_gap_eV": 3.828, "highest_filled_state_shares": {"O": 0.93, "Si": 0.0, "Hf": 0.01, "Rb": 0.03, "Ge": 0.03}, "lowest_empty_state_shares": {"O": 0.49, "Si": 0.02, "Hf": 0.36, "Rb": 0.02, "Ge": 0.12}, "threshold_shift_V": 0.272, "largest_force_left_eV_per_angstrom": 0.072, "dopants": {"Ge": {"effective_coordination_number": 4.02, "oxygen_bond_angstrom": 1.793, "share_of_its_oxygens_on_Si": 0.33, "share_of_its_oxygens_on_Hf": 0.56}, "Rb": {"effective_coordination_number": 4.88, "oxygen_bond_angstrom": 2.915, "share_of_its_oxygens_on_Si": 0.4, "share_of_its_oxygens_on_Hf": 0.5}}, "Si_O_Si_bridges": 45, "oxygens_on_one_Si": 6, "O_O_bonds": 0}, "structure_from_the_learned_potentials": {"cell_angstrom": [10.5, 10.5, 28.0], "elements": "O O O O Si O O Si O Si O Si O O O O O Si Si O O Si Si Si O Si O O O Si O O O Si Si O O O Si O Si O O Si O Si O O Si O O O O O Si O O O O O O Si O Si Si O O O Si O O Si O O Hf O O O O O Hf O Hf Hf O O O Hf Hf O Hf Hf O O Hf Hf O O O O O O O O O Hf O O Hf Hf O O O O O O O Hf O O O Hf Hf Hf O Hf Hf O O O Hf O O O Hf O O O Hf O Hf O Hf O Rb O O Ge O Ge O Rb O", "tags": "111010101100111010101010011111110101000001110000000000011001110011110001112212122212112122222111111122121221212212112121112111222212211221112122111111111", "positions_angstrom": [[2.199, 5.654, 11.294], [7.479, 8.289, 9.57], [8.061, 1.691, 12.686], [5.884, 2.443, 5.544], [10.18, 0.737, 10.241], [0.564, 1.267, 5.459], [6.097, 3.323, 13.176], [8.22, 1.629, 8.344], [8.715, 6.076, 9.527], [3.646, 5.616, 10.568], [4.979, 0.571, 7.31], [3.121, 4.092, 7.727], [5.932, 0.621, 13.796], [0.182, 9.882, 9.445], [1.27, 7.709, 12.6], [8.508, 2.124, 5.305], [8.13, 9.897, 11.342], [9.2, 8.319, 5.921], [1.226, 8.681, 9.018], [8.0, 7.351, 5.315], [5.642, 0.728, 9.956], [5.835, 0.018, 8.563], [7.229, 8.607, 11.137], [1.862, 1.843, 8.821], [3.276, 1.653, 5.675], [4.082, 8.079, 8.978], [8.78, 1.554, 9.863], [3.417, 4.833, 9.164], [10.039, 5.843, 11.73], [0.947, 6.696, 11.411], [7.487, 4.726, 11.48], [0.762, 7.415, 9.946], [7.012, 6.582, 7.592], [8.521, 5.945, 11.133], [3.934, 6.487, 6.214], [2.791, 8.994, 9.373], [9.583, 1.3, 7.541], [5.411, 6.386, 5.52], [4.66, 1.943, 6.494], [0.157, 7.94, 5.272], [6.974, 6.236, 5.991], [10.252, 0.533, 11.848], [3.262, 1.901, 9.626], [6.004, 4.07, 11.737], [1.915, 0.639, 7.73], [9.534, 1.0, 5.938], [1.792, 3.168, 7.859], [2.84, 7.321, 5.355], [8.152, 7.243, 8.553], [7.395, 0.229, 8.156], [2.162, 9.77, 5.469], [4.149, 7.168, 7.656], [7.429, 4.682, 5.673], [3.195, 5.057, 6.439], [1.643, 8.293, 5.852], [4.097, 1.103, 11.928], [4.255, 7.073, 10.225], [9.048, 9.944, 5.67], [7.467, 2.858, 7.586], [7.787, 7.236, 11.842], [5.506, 3.06, 10.596], [6.848, 1.964, 13.737], [4.41, 3.12, 7.583], [1.981, 0.748, 6.084], [4.558, 1.752, 10.532], [0.756, 1.885, 9.931], [5.331, 9.029, 8.746], [7.489, 2.208, 15.162], [7.337, 3.072, 5.978], [9.196, 7.953, 7.524], [1.437, 8.235, 7.449], [8.802, 0.265, 12.521], [5.659, 0.79, 17.019], [0.569, 0.547, 18.755], [2.243, 0.46, 22.3], [0.491, 6.859, 22.724], [4.17, 3.32, 19.036], [2.247, 9.707, 20.716], [5.852, 8.411, 17.158], [5.744, 9.714, 20.712], [9.242, 0.461, 22.298], [5.744, 7.187, 20.913], [9.241, 9.886, 18.618], [5.743, 0.464, 22.296], [7.622, 6.833, 15.784], [7.508, 5.874, 18.444], [5.743, 1.937, 20.906], [7.389, 2.022, 17.136], [7.494, 8.301, 21.196], [7.494, 4.418, 22.669], [5.743, 5.713, 22.301], [0.495, 3.046, 21.198], [3.995, 4.418, 22.673], [0.321, 3.267, 19.025], [9.843, 9.506, 15.376], [0.406, 2.055, 17.456], [5.781, 8.987, 11.773], [2.195, 8.968, 16.965], [2.278, 6.392, 17.821], [4.97, 5.863, 17.438], [0.493, 4.416, 22.669], [9.244, 7.182, 20.903], [9.154, 8.499, 17.159], [7.496, 6.861, 22.723], [7.509, 8.519, 19.021], [7.494, 3.051, 21.195], [2.243, 7.179, 20.91], [4.764, 5.135, 11.691], [3.992, 8.299, 21.2], [9.183, 4.497, 18.593], [7.494, 9.668, 22.671], [0.492, 9.666, 22.667], [10.056, 5.728, 17.413], [2.244, 1.929, 20.908], [1.006, 10.142, 14.678], [3.981, 8.562, 19.018], [3.991, 6.859, 22.728], [5.792, 4.597, 18.593], [9.245, 1.932, 20.908], [3.316, 7.264, 15.239], [3.889, 0.582, 18.736], [3.816, 7.388, 17.146], [3.993, 3.05, 21.198], [2.077, 8.487, 14.264], [5.79, 3.305, 17.011], [2.272, 9.882, 18.69], [2.243, 5.71, 22.301], [5.743, 4.465, 20.714], [3.993, 1.609, 22.724], [3.995, 9.668, 22.673], [4.124, 2.125, 17.479], [7.492, 1.611, 22.722], [9.241, 9.71, 20.713], [7.473, 3.278, 18.987], [5.755, 9.88, 18.541], [9.244, 4.459, 20.712], [0.493, 1.608, 22.727], [0.495, 8.496, 19.053], [0.666, 7.308, 17.332], [9.196, 3.153, 17.025], [9.243, 5.712, 22.295], [2.257, 2.13, 16.777], [0.494, 8.296, 21.195], [2.246, 4.458, 20.717], [9.214, 5.034, 14.691], [8.704, 9.887, 13.851], [9.515, 0.55, 16.761], [7.417, 7.388, 17.375], [3.72, 9.324, 13.498], [4.89, 10.243, 12.704], [7.575, 0.542, 18.614], [5.665, 6.868, 13.946], [0.374, 7.702, 15.335]]}, "structure_after_r2SCAN": {"cell_angstrom": [10.5, 10.5, 28.0], "elements": "O O O O Si O O Si O Si O Si O O O O O Si Si O O Si Si Si O Si O O O Si O O O Si Si O O O Si O Si O O Si O Si O O Si O O O O O Si O O O O O O Si O Si Si O O O Si O O Si O O Hf O O O O O Hf O Hf Hf O O O Hf Hf O Hf Hf O O Hf Hf O O O O O O O O O Hf O O Hf Hf O O O O O O O Hf O O O Hf Hf Hf O Hf Hf O O O Hf O O O Hf O O O Hf O Hf O Hf O Rb O O Ge O Ge O Rb O", "tags": "111010101100111010101010011111110101000001110000000000011001110011110001112212122212112122222111111122121221212212112121112111222212211221112122111111111", "positions_angstrom": [[2.206, 5.643, 11.316], [7.507, 8.298, 9.595], [8.089, 1.659, 12.83], [5.884, 2.443, 5.544], [10.167, 0.728, 10.26], [0.564, 1.267, 5.459], [6.106, 3.3, 13.243], [8.22, 1.629, 8.344], [8.692, 6.062, 9.528], [3.651, 5.604, 10.581], [4.979, 0.571, 7.31], [3.121, 4.092, 7.727], [5.902, 0.589, 13.801], [0.18, 9.873, 9.456], [1.249, 7.628, 12.713], [8.508, 2.124, 5.305], [8.106, 9.861, 11.46], [9.2, 8.319, 5.921], [1.236, 8.68, 9.034], [8.0, 7.351, 5.315], [5.629, 0.704, 9.962], [5.835, 0.018, 8.563], [7.216, 8.576, 11.172], [1.862, 1.843, 8.821], [3.276, 1.653, 5.675], [4.094, 8.075, 8.98], [8.767, 1.54, 9.869], [3.409, 4.826, 9.171], [10.033, 5.826, 11.725], [0.948, 6.679, 11.46], [7.482, 4.677, 11.482], [0.795, 7.435, 10.003], [7.012, 6.582, 7.592], [8.51, 5.908, 11.139], [3.934, 6.487, 6.214], [2.806, 9.001, 9.363], [9.583, 1.3, 7.541], [5.411, 6.386, 5.52], [4.66, 1.943, 6.494], [0.157, 7.94, 5.272], [6.974, 6.236, 5.991], [10.234, 0.525, 11.867], [3.256, 1.894, 9.637], [6.001, 4.032, 11.791], [1.915, 0.639, 7.73], [9.534, 1.0, 5.938], [1.792, 3.168, 7.859], [2.84, 7.321, 5.355], [8.152, 7.243, 8.553], [7.395, 0.229, 8.156], [2.162, 9.77, 5.469], [4.149, 7.168, 7.656], [7.429, 4.682, 5.673], [3.195, 5.057, 6.439], [1.643, 8.293, 5.852], [4.031, 0.988, 11.923], [4.253, 7.061, 10.222], [9.048, 9.944, 5.67], [7.467, 2.858, 7.586], [7.765, 7.189, 11.853], [5.48, 2.991, 10.691], [6.832, 1.928, 13.835], [4.41, 3.12, 7.583], [1.981, 0.748, 6.084], [4.529, 1.692, 10.57], [0.746, 1.869, 9.926], [5.347, 9.018, 8.736], [7.37, 2.14, 15.312], [7.337, 3.072, 5.978], [9.196, 7.953, 7.524], [1.437, 8.235, 7.449], [8.821, 0.23, 12.613], [5.597, 0.73, 17.233], [0.511, 0.492, 18.972], [2.189, 0.385, 22.534], [0.436, 6.784, 22.959], [4.132, 3.233, 19.265], [2.192, 9.632, 20.95], [5.805, 8.37, 17.388], [5.69, 9.639, 20.947], [9.188, 0.386, 22.532], [5.689, 7.112, 21.148], [9.197, 9.827, 18.837], [5.689, 0.389, 22.531], [7.569, 6.792, 16.003], [7.446, 5.807, 18.662], [5.689, 1.862, 21.141], [7.317, 1.969, 17.311], [7.44, 8.226, 21.43], [7.44, 4.344, 22.904], [5.689, 5.638, 22.536], [0.441, 2.971, 21.432], [3.94, 4.343, 22.907], [0.24, 3.192, 19.254], [9.846, 9.482, 15.552], [0.341, 2.007, 17.679], [5.752, 8.936, 11.796], [2.13, 8.915, 17.212], [2.221, 6.312, 17.965], [4.908, 5.824, 17.712], [0.439, 4.341, 22.904], [9.19, 7.107, 21.138], [9.13, 8.47, 17.35], [7.442, 6.786, 22.958], [7.475, 8.456, 19.24], [7.44, 2.976, 21.43], [2.189, 7.104, 21.144], [4.772, 5.112, 11.699], [3.938, 8.224, 21.434], [9.115, 4.426, 18.826], [7.44, 9.594, 22.906], [0.438, 9.591, 22.901], [9.997, 5.705, 17.696], [2.189, 1.854, 21.143], [1.024, 10.081, 14.85], [3.919, 8.497, 19.24], [3.937, 6.784, 22.962], [5.734, 4.524, 18.829], [9.19, 1.858, 21.143], [3.316, 7.275, 15.424], [3.835, 0.524, 18.95], [3.762, 7.344, 17.364], [3.939, 2.975, 21.432], [2.057, 8.417, 14.399], [5.728, 3.257, 17.22], [2.218, 9.835, 18.938], [2.189, 5.635, 22.536], [5.689, 4.39, 20.949], [3.938, 1.534, 22.958], [3.94, 9.593, 22.908], [4.059, 2.071, 17.694], [7.438, 1.536, 22.956], [9.187, 9.635, 20.948], [7.411, 3.203, 19.207], [5.7, 9.832, 18.766], [9.19, 4.384, 20.946], [0.439, 1.533, 22.962], [0.444, 8.426, 19.285], [0.617, 7.273, 17.545], [9.129, 3.112, 17.226], [9.189, 5.637, 22.53], [2.187, 2.09, 17.013], [0.44, 8.221, 21.43], [2.191, 4.383, 20.951], [9.322, 5.089, 14.931], [8.792, 9.862, 13.957], [9.492, 0.501, 16.938], [7.361, 7.329, 17.604], [3.697, 9.257, 13.579], [4.851, 10.172, 12.748], [7.535, 0.479, 18.785], [5.665, 6.836, 14.124], [0.36, 7.659, 15.514]]}, "run_times": ["melt and quench of 2 cells with the learned potential PET-MAD, 64 runs (153 atoms): 1,929 to 5,661 s each on 4 vCPUs (AMD EPYC, Intel Xeon).", "r²SCAN relaxation, 128 runs (153 atoms): 96 to 841 s each on 16 vCPUs (AMD EPYC, Intel Xeon).", "HSE06 single point, 4 runs (153 atoms): 446 to 728 s each on 16 vCPUs (AMD EPYC, Intel Xeon)."]}